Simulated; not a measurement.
{"formula": "RuAs4", "space_group": "P-1", "property": "spin–orbit splittings at the band edges", "method": {"name": "r²SCAN with spin–orbit coupling", "program": "dft", "known_error": "In our tests on 11 semiconductors with no atom heavier than tellurium, r²SCAN's split-off energies were typically 5% under the measured ones (in Carrier and Wei, arXiv:cond-mat/0403409), while its gaps are usually too narrow, and its spin splittings have had only one test against measurement (Sakano et al., arXiv:1205.3005)."}, "notes": ["The bands, and so the gap, were made self-consistent with spin–orbit coupling, with no atom moved.", "The crystal has an inversion, which with time reversal keeps every level twofold, so no band's spins are split.", "Coordinates of k are in the reciprocal axes of the conventional cell."], "structure": {"cell": {"a": 5.067, "b": 7.607, "c": 8.086, "alpha": 110.53, "beta": 90.6, "gamma": 100.81}, "sites": [["Ru", "1a", 0, 0, 0], ["Ru", "2i", 0.0603, 0.6221, 0.3287], ["As", "2i", 0.1585, 0.1626, 0.7861], ["As", "2i", 0.1892, 0.7034, 0.8757], ["As", "2i", 0.2623, 0.4266, 0.4538], ["As", "2i", 0.3295, 0.9079, 0.5578], ["As", "2i", 0.3859, 0.1628, 0.2242], ["As", "2i", 0.3962, 0.6304, 0.1074]], "relaxed_in": "r²SCAN", "starting_structure": "a guess, made by putting other elements into another crystal's structure, and relaxing or resizing it with learned potentials"}, "values": {"r²SCAN_gap_without_the_coupling_eV": 0.63, "r²SCAN_gap_with_the_coupling_eV": 0.63, "valence_top_at": "near k = (−0.26, 0.32, 0.26)", "conduction_bottom_at": "near k = (−0.19, 0.06, 0.4)", "valence_spin_splitting_meV": 0, "valence_spin_splitting_coefficient_α_eV_Å": 0, "conduction_spin_splitting_meV": 0, "conduction_spin_splitting_coefficient_α_eV_Å": 0}, "ground_state": {"method": "r²SCAN", "program": "dft", "energy_above_hull_meV_per_atom": 30, "magnetic_order": "none"}, "notes_on_the_results": {"notes": ["Without the coupling, neither edge is a threefold level that lies clear of the other bands, so no split-off energy is given.", "The remaining notes are on the crystal's structure and ground state.", "At its size, the gap in r²SCAN is typically 20 to 40% too narrow, by our tests, and can be under half the real one."]}, "run_times": {"this_property": ["r²SCAN+SOC single point with band energies (15 atoms, 60 k-points, with a search for the band edges over many further k-points): 39 s on 16 vCPUs (Intel Xeon)."]}}